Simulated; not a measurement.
{"formula": "TlHCO2", "space_group": "Pnna", "property": "point defect", "of": {"defect": "Cl on O's site"}, "method": {"name": "r²SCAN supercell at one k-point, searched from several starting structures in PBEsol, corrected for its size, and set against HSE06's band edges", "program": "VASP 6.6.1, with our DFT code for the band edges and the permittivity, and pydefect 0.10.1 for the correction"}, "notes": ["The band edges are HSE06's, by our DFT code, 4.4 eV apart. Aligned by the mean electrostatic potential, HSE06's valence-band top lies 0.42 eV below r²SCAN's, and its conduction-band bottom 0.26 eV above r²SCAN's, whose gap is 3.72 eV with the supercell's settings. These values leave out spin–orbit coupling, which narrows the ground state's gap by 0.26 eV. Unless it is said below, a deep level stays put while those edges move, so its depth changes by that edge's shift.", "Only the nearest neighbours are listed, so longer bonds may be left out.", "The remaining notes are on the crystal's structure and ground state.", "The gap in r²SCAN is typically 20 to 30% too narrow, by our tests.", "With spin–orbit coupling a gap in r²SCAN is usually too narrow, so it needn't be nearer the real one than the gap without."], "caution": "Some of these results are doubtful; see the notes after them.", "values": {"stable_charges": null, "transition_levels": null, "formation_energy_with_fermi_level_at_valence_band_top_eV": null, "formation_energy_with_fermi_level_in_mid_gap_eV": null}, "structure": {"cell": {"a": 6.759, "b": 7.926, "c": 5.814}, "sites": [["Tl", "4c", 0.25, 0, 0.2364], ["H", "4d", 0.6659, 0.25, 0.25], ["C", "4d", 0.8296, 0.25, 0.25], ["O", "8e", 0.0842, 0.6702, 0.592]], "relaxed_in": "r²SCAN", "starting_structure": "a calculated one from the Materials Project"}, "ground_state": {"method": "r²SCAN", "program": "our DFT code", "energy_above_hull_meV_per_atom": 106, "magnetic_order": "none"}, "notes_on_the_results": {"notes": ["Charges from +1 to −3 were calculated, in a supercell of 80 atoms whose images lie 11.6 Å apart. There, at one mean-value k-point, away from Γ, VASP relaxed 18 defect structures with PBEsol, and then, with r²SCAN, the best at each charge that the defect held. A relaxation stops, often at its first step in the second functional, once it is predicted to gain under 4 meV more in the first or 8 meV in the second, and that gain is counted. One that runs out of steps may have up to 50 meV left. The size correction (after Kumagai and Oba) uses a static permittivity of 7 to 23 by axis. Of two sites it is on the one that is lowest at a charge of +1, by 0.01 eV in PBEsol. Its other charges were started only there, and on another site its levels may differ.", "The defect's levels aren't settled, since at a charge of −2 and −3 the whole cell rearranged.", "The study goes on without counting those runs of the defect, so none of the numbers below is settled. That leaves no calculated state at a charge of −2 and −3, though one there may be stable. It may lie far lower, so any formation energy below may be far too high, and any charge beyond those that were calculated is a guess. As the Fermi level rises through the gap, the defect's charge goes from +1 to 0, then −1. (+1/0) lies 2.42 eV above the valence-band top and 1.99 eV below the conduction-band bottom. (0/−1) lies 2.73 eV above the valence-band top and 1.68 eV below the conduction-band bottom.", "At a charge of +1, it has 1 C at 1.75 Å, where O had 1 C at 1.26 Å. At a charge of 0, with one unpaired electron and 80% of the atoms' spin on one C and one O, it has 1 C at 2.14 Å, 2 H at 2.54 to 2.60 Å and 1 Tl at 2.91 Å, where O had 1 C at 1.26 Å, 2 H at 2.02 to 2.69 Å and 1 Tl at 2.59 Å, and lies 0.6 Å off the site, and one C atom has moved 0.8 Å away from the defect's site. At a charge of −1, it has 2 H at 2.48 to 2.81 Å, 2 C at 2.77 to 3.39 Å and 4 Tl at 2.85 to 3.48 Å, where O had 2 C at 1.26 to 3.49 Å, 1 H at 2.02 Å and 3 Tl at 2.59 to 3.60 Å, and lies 0.8 Å off the site, and one C atom has moved 1.3 Å away from the defect's site.", "Formation energy, not settled: 2.88 eV with the Fermi level in mid-gap (0.68 eV at the valence-band top and 1.42 eV at the conduction-band bottom), with chemical potentials, counted from the elements at 0 K, of −1.98 eV for Cl and −2.20 eV for O, in equilibrium with elemental C, solid H₂O from the Materials Project, solid Tl₂CO₃ from the Materials Project, solid TlCl from the Materials Project and solid TlHCO₃ (structure by analogy). By these energies the crystal can't form from H₂ and O₂ at 1000 K and 1 bar (−0.71 eV for H and −1.10 eV for O), so, of the growths that its competing phases allow, the one that needs the least of those gases is taken, whether or not it is the best. These energies put the crystal 106 meV per atom above its competing phases of other formulas, so it is taken as level with them, which narrows the chemical potentials' range or fixes them.", "At a charge of 0 the defect can capture a hole from the valence-band top, which frees 2.42 eV. Its luminescence isn't settled, since its levels aren't, so these numbers are only for information. The atoms then move, by 12.3 amu^½ Å in mass-weighted distance, and give 1.81 eV to phonons, so the emission peaks at 0.61 eV. Of that relaxation, 0.30 eV is the correction for the cell's size, mostly for the ions' polarisation beyond it. The motion and its forces are only those within the cell. By the forces that set off that motion, the phonons' mean energy is 66 meV, and so the Huang–Rhys factor is 27. That makes the band 0.82 eV wide at half its height in the cold, and 0.88 eV at 300 K. The two states' parabolas cross 0.05 eV up, which is the classical barrier to capture without light. Any error in HSE06's gap passes into these energies.", "At a charge of −1, −2 and −3 at least one starting structure didn't settle, or rearranged the whole cell, and is left out.", "These further numbers aren't settled. States at a charge of −2 and −3 aren't counted, since the whole cell rearranged. If they are counted, then by r²SCAN's own states, at +1, 0, −1, −2 and −3, (−1/−3) lies 0.51 eV below the conduction-band bottom, and the uncounted state at a charge of −2 misses being stable by 0.00 eV.", "The remaining notes are on the crystal's structure and ground state.", "The crystal's relaxation began in space group Pna2_1 with 20 atoms in the primitive cell, and ended within 0.03 Å of the higher symmetry of space group Pnna."], "on_the_method": {"known_error": "Twenty donors' levels were 0.15 eV from measured ones on average, but the seven deeper than 0.1 eV were 0.4 off and the worst 1.4; formation energies were 0.5 eV off for Schottky and Frenkel pairs, nearly all in halides, and a like calculation of neutral oxygen vacancies was 0.8 eV off."}}, "run_times": {"this_property": ["Our DFT code, r²SCAN single point, 2 runs (20 atoms): 9 s (36 k-points) and 17 s (120 k-points) on 4 vCPUs (AMD EPYC).", "Our DFT code, HSE06 single point (20 atoms, 24 k-points): 33 s on 16 vCPUs (AMD EPYC).", "Our DFT code, r²SCAN single point with band energies (20 atoms, 64 k-points, bands at 4 k-points): 13 s on 4 vCPUs (AMD EPYC).", "Our DFT code, r²SCAN DFPT Γ-point phonons, permittivity and Born charges with their ground state (20 atoms, 36 k-points, further k-points of its own for the field's response): 43 s on 16 vCPUs (AMD EPYC).", "pydefect, finite-size charge corrections, 23 runs: 2 to 4 s each on 4 vCPUs, summing to 58 s.", "Its runs, timed or not, include those on the perfect crystal, and any on an element, but not those behind its hull of competing phases."]}}